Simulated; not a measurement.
{"formula": "C17H12O5", "space_group": "P2_1", "property": "relaxed structure and formation energy", "method": {"name": "r²SCAN+rVV10", "program": "dft", "known_error": "On molecular and organic crystals with hydrogen in our tests, none with a Hubbard U, it put 14 formation energies 0.1 eV per atom below their measured enthalpies, and made volumes 5% too small, on average. Its competing phases and elements may have used any of our builds. Put on one zero, their energies agreed within 0.13 meV per atom in nine of ten, but about one magnetic run in fifty ended in another state."}, "notes": ["The hull is built from a list of measured and predicted phases of these elements, in the same method. Most of those were relaxed by a learned potential and then loosely by DFT, which in a few left the potential's cell as it was.", "The formation energy leaves out zero-point energy, which matters with so much hydrogen.", "The cohesive energy is relative to free atoms, and not to free molecules.", "An organic compound can lie far above the hull and still keep, since its bonds change only over high barriers.", "The groups are judged by their atoms' distances, and leave out bonds to metals.", "A label such as C1 counts that element's sites, in the structure's order.", "The formation energy is relative to graphite, H₂ molecules and O₂ molecules.", "Our list of phases has no other structure of this formula, so none was compared.", "In a crystal of molecules, the gap in r²SCAN+rVV10 was typically 35 to 45% narrower than by G₀W₀ in our tests."], "structure": {"cell": {"a": 5.156, "b": 19.329, "c": 6.603, "beta": 108.4}, "sites": [["C", "2a", 0.0128, 0, 0.4529], ["C", "2a", 0.0717, 0.8701, 0.6754], ["C", "2a", 0.0809, 0.4257, 0.2735], ["C", "2a", 0.108, 0.488, 0.3886], ["C", "2a", 0.1647, 0.9462, 0.4151], ["C", "2a", 0.1301, 0.2144, 0.8229], ["C", "2a", 0.1922, 0.8826, 0.5197], ["C", "2a", 0.1713, 0.1622, 0.9753], ["C", "2a", 0.2067, 0.4211, 0.1039], ["C", "2a", 0.3013, 0.7623, 0.7885], ["C", "2a", 0.2583, 0.21, 0.6669], ["C", "2a", 0.3348, 0.1058, 0.9705], ["C", "2a", 0.3523, 0.482, 0.0764], ["C", "2a", 0.3777, 0.5391, 0.1996], ["C", "2a", 0.4073, 0.8758, 0.2739], ["C", "2a", 0.4234, 0.1536, 0.6612], ["C", "2a", 0.4616, 0.1005, 0.8117], ["H", "2a", 0.0114, 0.5489, 0.6303], ["H", "2a", 0.007, 0.2591, 0.8304], ["H", "2a", 0.0767, 0.1658, 0.1001], ["H", "2a", 0.3032, 0.7264, 0.9157], ["H", "2a", 0.2633, 0.7345, 0.6381], ["H", "2a", 0.2319, 0.2506, 0.5488], ["H", "2a", 0.2926, 0.8518, 0.1225], ["H", "2a", 0.3621, 0.0656, 0.0898], ["H", "2a", 0.3739, 0.3771, 0.7016], ["H", "2a", 0.496, 0.7896, 0.8302], ["H", "2a", 0.4516, 0.48, 0.9552], ["H", "2a", 0.4776, 0.6504, 0.4607], ["O", "2a", 0.0813, 0.8095, 0.7779], ["O", "2a", 0.1942, 0.3697, -0.0113], ["O", "2a", 0.2576, 0.5424, 0.3541], ["O", "2a", 0.3089, 0.9457, 0.2764], ["O", "2a", 0.3525, 0.8397, 0.4453]], "relaxed_in": "r²SCAN+rVV10", "before_relaxation": {"source": "a measured one from the Crystallography Open Database", "space_group": "P2_1", "cell": {"a": 5.269, "b": 19.781, "c": 6.768, "beta": 106.46}, "sites": [["C", "2a", 0.0108, 0, 0.4446], ["C", "2a", 0.0605, 0.8733, 0.6573], ["C", "2a", 0.0882, 0.4274, 0.2901], ["C", "2a", 0.1096, 0.4882, 0.3998], ["C", "2a", 0.1552, 0.9475, 0.4026], ["C", "2a", 0.1715, 0.2141, 0.8274], ["C", "2a", 0.1783, 0.8856, 0.5034], ["C", "2a", 0.1942, 0.163, 0.9664], ["C", "2a", 0.2195, 0.4225, 0.125], ["C", "2a", 0.2742, 0.7664, 0.7614], ["C", "2a", 0.2964, 0.2089, 0.6743], ["C", "2a", 0.3411, 0.1058, 0.9558], ["C", "2a", 0.3624, 0.4823, 0.0977], ["C", "2a", 0.379, 0.5383, 0.2117], ["C", "2a", 0.3892, 0.878, 0.2585], ["C", "2a", 0.4457, 0.152, 0.6623], ["C", "2a", 0.4707, 0.0998, 0.8024], ["H", "2a", 0.008, 0.5422, 0.6282], ["H", "2a", 0.0707, 0.2537, 0.8376], ["H", "2a", 0.1061, 0.1665, 0.0722], ["H", "2a", 0.2535, 0.7272, 0.8391], ["H", "2a", 0.2648, 0.7533, 0.623], ["H", "2a", 0.2821, 0.2445, 0.5754], ["H", "2a", 0.299, 0.8567, 0.1304], ["H", "2a", 0.3543, 0.0699, 0.0538], ["H", "2a", 0.4243, 0.3777, 0.7276], ["H", "2a", 0.4429, 0.787, 0.8244], ["H", "2a", 0.4478, 0.4825, 0.9898], ["H", "2a", 0.4674, 0.6483, 0.4443], ["O", "2a", 0.069, 0.8139, 0.758], ["O", "2a", 0.2136, 0.3721, 0.0161], ["O", "2a", 0.2557, 0.542, 0.3631], ["O", "2a", 0.2953, 0.9467, 0.2619], ["O", "2a", 0.3345, 0.8429, 0.4257]]}}, "values": {"formation_energy_eV_per_atom": -0.205, "energy_above_hull_meV_per_atom": 285, "cohesive_energy_eV_per_atom": 5.3, "band_gap_eV": 2.41, "gap_is_direct": false, "least_direct_gap_eV": 2.43, "density_g_per_cm3": 1.58, "volume_Å3_per_atom": 9.18, "magnetic_order": "none", "covalent_groups_of_non_metals_per_formula_unit": {"C17H12O5": 1}, "dimensions_of_bonding": 0, "is_polar": true, "nearest_neighbours_Å": {"C–H": 1.08, "C–O": 1.24, "C–C": 1.35}, "neighbours": {"C1, C6, C8, C11, C12, C13 and C16": "1 H at 1.08 Å and 2 C at 1.35 to 1.44 Å (C–C–C 115 to 123°)", "C2, C4, C5, C7, C9 and C14": "1 O at 1.24 to 1.37 Å and 2 C at 1.35 to 1.46 Å", "C3 and C17": "3 C at 1.40 to 1.46 Å", "C10": "3 H at 1.09 Å and 1 O at 1.44 Å", "C15": "2 H at 1.09 Å (113° apart) and 2 O at 1.43 and 1.45 Å (O–C–O 107°)", "H1, H2, H3, H4, H5, H6, H7, H8, H9, H10, H11 and H12": "1 C at 1.08 to 1.09 Å", "O1, O3, O4 and O5": "2 C at 1.35 to 1.45 Å (106 to 120° apart)", "O2": "1 C at 1.24 Å"}, "lowest_mixture_of_other_formulas": [{"formula": "C", "share_of_atoms": 0.485}, {"formula": "H2O", "space_group": "R-3", "share_of_atoms": 0.441, "formation_energy_eV_per_atom": -1.067, "structure_is_from": "the Materials Project"}, {"formula": "CH4", "space_group": "I-43m", "share_of_atoms": 0.073, "formation_energy_eV_per_atom": -0.258, "structure_is_from": "the Materials Project"}], "energy_above_that_mixture_meV_per_atom": 285}, "measured": ["Measured at an unlisted temperature: a = 5.269 Å, b = 19.781 Å, c = 6.768 Å and β = 106.46° (Koh and Ng, Acta Crystallographica C, 1993; COD 2002070). The relaxed volume is 7.7% smaller. In the measured cell, the relaxed fractional coordinates put every atom but H within 0.22 Å of its measured place, and every H within 0.51 Å. A measured place of H is often rough, above all where it was found with X-rays, which hardly see H and put it too near the atom that it is bonded to."], "notes_on_the_results": {"notes": ["DFT reaches this structure both by itself and after a learned potential has taken the relaxation's first steps. No distortion of lower symmetry was looked for, except any that an order of spins or orbitals brings, so the crystal may be unstable against one.", "Its volume ends 8% smaller than in the measured structure from which it began. The calculation leaves out thermal and zero-point expansion.", "The strongest bonds, judged by their lengths, form separate C₁₇H₁₂O₅ groups, and the shortest contact between those is H–H at 2.26 Å. Between atoms other than H it is O–O at 3.01 Å.", "No moments survive from a start with parallel spins.", "The band gap is indirect, from the zone-boundary point k = (0, 0, 0.5) to a point near k = (0.06, 0, −0.11). The least direct gap lies at a point near k = (0.02, 0.08, −0.13). Here k is in the reciprocal axes of the conventional cell."]}, "run_times": {"relaxation_and_ground_state": ["The learned potential PET-MAD, first guess at the structure, which DFT may not use (68 atoms): 94 s on 4 vCPUs (AMD EPYC).", "r²SCAN+rVV10 single point, 2 runs (68 atoms, spin-polarised): 38 s (20 k-points) and 58 s (16 k-points) on 16 vCPUs (Intel Xeon).", "r²SCAN+rVV10 relaxation, 5 runs (68 atoms): from 18 s (10 k-points, 11 steps) to 1.9 min (60 k-points, 2 steps) on 16 vCPUs, summing to 4.2 min.", "r²SCAN+rVV10 single point with band energies, 3 runs (68 atoms, 20 k-points): from 41 s (bands at 52 k-points) to 51 s (bands at 40 k-points) on 16 vCPUs, summing to 2.2 min.", "Together these used 2.2 vCPU-hours."]}}